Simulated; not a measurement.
{"fragment": "PH", "formula": "PH", "face": "NiSi(111)", "about": "Part of a network of reactions for the thermal atomic layer deposition of NiSi on itself. The slab was cut from the crystal at rev-vdW-DF2's lattice (a = 5.156, b = 3.364, c = 5.600 Å), and is 8.2 Å thick, with its lowest 57% of atoms held and Ni and Si outermost. In rev-vdW-DF2 it had the lowest surface energy, by only 1 to 3%, of 39 endings of 9 low-index faces that aren't polar, each in its smallest cell, at chemical potentials midway between those of the film's equilibria with its two neighbouring solids. In rev-vdW-DF2's tests of this slab with Cl, CO and an adatom, a finer k-mesh than the energies' moved an energy of adsorption by up to 0.01 eV (0.8%), a wider cell (where the site was the same) by 0.009 eV (0.7%), and more held layers by 0.03 eV (2.3%), where the percentages are of those energies' mean size.", "method": "Plane-wave PAW DFT. rev-vdW-DF2 made the structures and vibrations, from starts that learned potentials proposed, and r²SCAN+rVV10, optB88-vdW and RPBE are single points on those structures. optB88-vdW is close kin to rev-vdW-DF2, so their agreement shows little, and RPBE has no dispersion, so it binds large fragments too weakly. A star marks what is adsorbed. Each fragment is alone in its cell on a clean face, where a film that grows is crowded and rough. Energies are electronic, with no zero-point energy unless they say so. The slab is Ni42Si48, with its lowest 51 atoms held, in a cell of 1.16 nm² by 22.5 Å, with a dipole correction. Its k-mesh is 2×2 shifted for structures and 3×3 shifted for energies, which are extrapolated from a Gaussian smearing of 0.2 eV. Each energy had a search for lower electronic states. rev-vdW-DF2's also tested for a magnet, and the other methods have spin only where it found one. Free molecules and solids were relaxed in rev-vdW-DF2 too, in cells and meshes of their own, and each method has one cutoff for them and the slab. Atoms count as bonded within 1.22 times the sum of their covalent radii plus 0.1 Å, and hollows of different stacking aren't told apart. Wavenumbers are with the slab held still, so by the reduced mass the stretch of a bond to one of its atoms is too low, by up to about half where that atom is much the lighter.", "search": "The learned potential PET-MAD relaxed 32 starts, which were made by docking it at random sites. It then tried 16 changes to the lowest. Another learned potential relaxed 48 more starts. DFT relaxed 5 of the proposed structures.", "known_errors": ["Against 9 binding energies of H, O and small molecules on Ru, Rh and Ir, derived from measurements, the mean absolute error was 0.33 eV (29% of the mean size) in rev-vdW-DF2, 0.49 (43%) in r²SCAN+rVV10, 0.33 (29%) in optB88-vdW and 0.29 (25%) in RPBE. In rev-vdW-DF2, all of them were too strong. RPBE's error is mostly that of NH₃ and two alkanes, which it binds too weakly or not at all. In rev-vdW-DF2, 7 differences between them of over 0.2 eV (0.61 on average) were 25% off, and 100% had the right sign. So rev-vdW-DF2 missed our pass mark (0.2 eV and 25%, with differences under 50% off and 85% right in sign). Trends between faces are barely tested. No measured case had a halogen, a precursor or a large ligand, or was on Mo or a compound.", "A random 75 early fragments were searched again, about three times as hard and from another seed. In rev-vdW-DF2 that found a state over 0.1 eV lower (3% of a mean formation energy) in 6 of them, by at most 0.8 eV. The larger ones among them had had about 50 to 65 starts on PET-MAD, where later ones have 112."], "formation_energy_eV": {"reaction": "PH3(g) → PH* + H2(g)", "rev-vdW-DF2": -1.0, "r²SCAN+rVV10": -1.18, "optB88-vdW": -0.86, "RPBE": -0.57, "range": "0.61 eV, 68% of their mean size (0.32 eV without RPBE)", "signs": "agree"}, "in_rev-vdW-DF2": {"bonded": "P to 2 Ni and 3 Si", "bonds_to_the_slab_Å": {"P1–Si(s)": [2.33, 2.39, 2.44], "P1–Ni(s)": [2.38, 2.53]}, "own_bonds_Å": {"P1–H2": 1.44}, "bader_charge_e": -0.7, "bader_charges_e": {"P1": -0.31, "H2": -0.39}, "work_function_eV": {"clean": 4.92, "with_it": 4.76}, "d_band_centre_of_the_bonded_atoms_when_clean_eV": -2.1, "largest_move_of_a_slab_atom_Å": 0.27, "wavenumbers_cm-1": "182 225 259 578 596 2215", "poses_and_their_eV_above_it_on_the_structures_mesh": [["P to 2 Ni and 3 Si", 0.0], ["P to 1 Ni and 2 Si", 0.01], ["P to 1 Ni and 3 Si", 0.01], ["P to 1 Ni and 3 Si", 0.11], ["P to 2 Si", 0.12]], "structure_Å": "P1 0.00 0.00 0.50; H2 -0.08 0.63 1.79; Ni(s) 1.30 0.85 -1.31; Si(s) -0.77 1.88 -0.77; Si(s) -1.02 -1.97 -0.22; Ni(s) -2.42 0.10 -0.25; Si(s) 2.24 -0.87 0.08"}, "run_times": ["a search for a fragment's poses with the learned potential PET-MAD (92 atoms): 151 s on 16 vCPUs (AMD EPYC).", "relaxations with a learned potential, and not DFT (92 atoms): 3 s on one shared H100.", "rev-vdW-DF2 relaxation of a slab, 6 runs (90 to 92 atoms): 40 to 98 s each on 16 vCPUs (AMD EPYC).", "rev-vdW-DF2 single point on a slab, with a search for lower electronic states, 4 runs (90 to 92 atoms): 17 to 302 s each on 16 vCPUs (AMD EPYC).", "r²SCAN+rVV10 single point on a slab, with a search for lower electronic states, 2 runs (90 to 92 atoms): 106 to 146 s each on 16 vCPUs (AMD EPYC).", "optB88-vdW single point on a slab, with a search for lower electronic states, 2 runs (90 to 92 atoms): 37 to 64 s each on 16 vCPUs (AMD EPYC).", "RPBE single point on a slab, with a search for lower electronic states, 2 runs (90 to 92 atoms): 27 to 49 s each on 16 vCPUs (AMD EPYC).", "rev-vdW-DF2 force constants of an adsorbate by finite differences in the DFT code (92 atoms): 219 s on 16 vCPUs (AMD EPYC)."]}